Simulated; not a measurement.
{"formula": "HfTiCo2Ir2Zn2", "space_group": "P-4m2", "property": "relaxed structure and formation energy", "method": {"name": "r²SCAN", "program": "dft", "known_error": "On magnetic metals in our tests, it missed measured formation enthalpies by 0.08 eV per atom and volumes by 2% on average. Its competing phases and elements may have used any of our builds. Put on one zero, their energies agreed within 0.13 meV per atom in nine of ten, but about one magnetic run in fifty ended in another state."}, "notes": ["A learned potential took the relaxation's first steps, and DFT finished it. No distortion of lower symmetry was looked for, except any that an order of spins or orbitals brings, so the crystal may be unstable against one.", "The values with spin–orbit coupling rest on a further run, with no atom moved and the spins started along c. All the others leave it out.", "The hull is built from a list of measured and predicted phases of these elements, in the same method. Most of those were relaxed by a learned potential and then loosely by DFT, which in a few left the potential's cell as it was.", "In our tests the cohesive energies of 22 transition metals missed by 0.4 eV per atom on average, and a compound carries its elements' errors in proportion.", "The states at the Fermi level are averaged over about 0.1 eV.", "A label such as Zn1 counts that element's sites, in the structure's order.", "Our list of phases has no other structure of this formula, so none was compared.", "r²SCAN puts the magnetic metals Cr, Fe and Co too low in energy beside many of their compounds, so one that has been made can seem unstable, most of all where that element is among its competing phases. In our tests, the formation energies of CoSb, Co₂P, Zr₂Co, HfCo₂, FeGe, FeSi and Cr₃Si lay about 0.1 to 0.2 eV per atom above measured ones, but those of Pt's alloys with Cr or Fe (CrPt₃, FePt, FePt₃ and Fe₃Pt) lay about as far below.", "r²SCAN can give a metal moments that are too large, or that the real one lacks, and can choose the wrong order."], "structure": {"cell": {"a": 4.303, "c": 6.044}, "sites": [["Hf", "1a", 0, 0, 0], ["Ti", "1c", 0.5, 0.5, 0.5], ["Co", "2g", 0, 0.5, 0.2601], ["Ir", "2g", 0, 0.5, 0.7395], ["Zn", "1b", 0.5, 0.5, 0], ["Zn", "1d", 0, 0, 0.5]], "relaxed_in": "r²SCAN", "before_relaxation": {"source": "a calculated one from the Open Quantum Materials Database", "space_group": "P-4m2", "cell": {"a": 4.286, "c": 6.096}, "sites": [["Hf", "1a", 0, 0, 0], ["Ti", "1c", 0.5, 0.5, 0.5], ["Co", "2g", 0, 0.5, 0.2604], ["Ir", "2g", 0, 0.5, 0.7394], ["Zn", "1b", 0.5, 0.5, 0], ["Zn", "1d", 0, 0, 0.5]]}}, "values": {"formation_energy_eV_per_atom": -0.536, "energy_above_hull_meV_per_atom": 48, "cohesive_energy_eV_per_atom": 5.25, "band_gap_eV": 0.0, "states_at_fermi_level_per_eV_per_atom": 0.3, "unenhanced_sommerfeld_coefficient_mJ_per_K2_per_mol_of_atoms": 0.71, "density_g_per_cm3": 12.75, "volume_Å3_per_atom": 13.99, "magnetic_order": "antiferromagnetic", "kind_of_order_is_decided_in_this_method": true, "net_moment_μB_per_formula_unit": 0.0, "formation_energy_with_spin_orbit_eV_per_atom": -0.533, "band_gap_with_spin_orbit_eV": 0.0, "states_at_fermi_level_with_spin_orbit_per_eV_per_atom": 0.3, "dimensions_of_bonding": 3, "is_polar": false, "nearest_neighbours_Å": {"Co–Zn": 2.59, "Ir–Zn": 2.59, "Ti–Co": 2.59, "Ti–Ir": 2.59, "Hf–Co": 2.66}, "neighbours": {"Hf": "4 Co at 2.66 Å, 4 Ir at 2.67 Å and 6 Zn (2 at 3.02 and 4 at 3.04 Å)", "Ti": "4 Ir at 2.59 Å, 4 Co at 2.59 Å and 6 Zn (2 at 3.02 and 4 at 3.04 Å)", "Co": "2 Ti at 2.59 Å, 4 Zn (2 at 2.59 and 2 at 2.66 Å), 2 Hf at 2.66 Å and 5 Ir (1 at 2.90 and 4 at 3.04 Å)", "Ir": "2 Ti at 2.59 Å, 4 Zn (2 at 2.59 and 2 at 2.67 Å), 2 Hf at 2.67 Å and 5 Co (1 at 2.90 and 4 at 3.04 Å)", "Zn1": "4 Co at 2.66 Å, 4 Ir at 2.67 Å, 2 Ti at 3.02 Å and 4 Hf at 3.04 Å", "Zn2": "4 Ir at 2.59 Å, 4 Co at 2.59 Å, 2 Hf at 3.02 Å and 4 Ti at 3.04 Å"}, "lowest_mixture_of_other_formulas": [{"formula": "TiCoIrZn", "space_group": "F-43m", "share_of_atoms": 0.5, "formation_energy_eV_per_atom": -0.549, "structure_is_from": "Alexandria"}, {"formula": "HfIrZn", "space_group": "Cmcm", "share_of_atoms": 0.375, "formation_energy_eV_per_atom": -0.824, "structure_is_from": "OQMD"}, {"formula": "Co", "share_of_atoms": 0.125}], "energy_above_that_mixture_meV_per_atom": 48}, "notes_on_the_results": {"notes": ["The formation energy is relative to hcp Hf, ω-Ti (lower in r²SCAN than its usual form), ferromagnetic fcc Co (lower in r²SCAN than its usual form), fcc Ir and hcp Zn."]}, "run_times": {"relaxation_and_ground_state": ["The learned potential PET-OMat, first guess at the structure, which DFT may not use (8 atoms): 7 s on 4 vCPUs (Intel Xeon).", "r²SCAN single point (8 atoms, 96 k-points, spin-polarised): 30 s on 4 vCPUs (AMD EPYC).", "r²SCAN relaxation, 4 runs (spin-polarised): from 18 s (8 atoms, 360 k-points, 5 steps) to 1.7 min (16 atoms, 400 k-points, 5 steps) on 16 vCPUs (AMD EPYC), summing to 3.4 min.", "r²SCAN single point, 9 runs: from 12 s (8 atoms, 392 k-points, light settings) to 49 s (8 atoms, 768 k-points, spin-polarised) on 4 vCPUs (AMD EPYC), summing to 4.6 min.", "r²SCAN single point, 8 runs (16 atoms, spin-polarised): from 16 s (200 k-points, light settings) to 51 s (400 k-points) on 16 vCPUs (AMD EPYC), summing to 4.1 min.", "r²SCAN single point with band energies (16 atoms, 400 k-points, bands at 185 k-points, spin-polarised): 99 s on 16 vCPUs (AMD EPYC).", "r²SCAN single point with density of states (16 atoms, 75 k-points, 600-point k-mesh for the density of states, spin-polarised): 30 s on 16 vCPUs (AMD EPYC).", "r²SCAN+SOC single point with density of states (16 atoms, 75 k-points, 600-point k-mesh for the density of states): 61 s on 16 vCPUs (AMD EPYC).", "Together these used 3.2 vCPU-hours."]}}